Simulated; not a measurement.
{"formula": "Ba3Zr2S7", "space_group": "P4_2/mnm", "property": "relaxed structure and ground state", "method": {"name": "r²SCAN+D4", "program": "dft", "in_general": "The crystal is relaxed with density functional theory in a plane-wave PAW code, using r²SCAN+D4, with spin. That is r²SCAN, a meta-GGA functional, with the D4 correction for dispersion forces. DFT starts from a learned potential's guess (PET-MAD or PET-OMat) where that lies near the starting structure, and from the starting structure too where the guess goes far. A few collinear magnetic orders are tried wherever a moment survives, and the relaxation keeps the starting symmetry unless such an order lowers it. All this is at 0 K, for perfectly ordered crystals, without zero-point energy, spin–orbit coupling or a Hubbard U. D4 adds an attraction between pairs of atoms, whose strength goes by their elements, their numbers of neighbours and their estimated charges, and a term for triples. For many elements the pairs' strength can change abruptly with the number of neighbours, which put steps of up to 40 meV per atom in the energies of their measured crystals as we scaled the cells. Such steps turned up with Be, Na, Mg, K, Ca, Cr, Mn, Fe, Co, Ni, Rb, Sr, Tc, Ru, Pd, In, Sn, Cs, Ba, Eu, Re, Os, Tl and Pb, though seldom with some of them. Smaller ones, of up to about 7 meV per atom, also turned up with some of the other elements, most often Mo and W."}, "notes": ["The dispersion term of r²SCAN+D4 can change abruptly with an atom's number of neighbours. As we scaled measured crystals' cells, this put steps of up to 10 meV per atom in the energies of some with Ba. We didn't check this crystal or its elements' references for such a step. One could make its cell and energy wrong."], "structure": {"cell": {"a": 7.105, "c": 25.396}, "sites": [["Ba", "4f", 0.2456, 0.2456, 0], ["Ba", "8j", 0.2631, 0.2631, 0.1814], ["Zr", "8j", 0.2507, 0.2507, 0.4003], ["S", "4e", 0, 0, 0.1114], ["S", "4e", 0, 0, 0.4177], ["S", "4g", 0.2081, 0.7919, 0], ["S", "8h", 0, 0.5, 0.0956], ["S", "8j", 0.2167, 0.2167, 0.302]], "relaxed_in": "r²SCAN+D4", "starting_structure": "a measured one from the Crystallography Open Database", "before_relaxation": {"space_group": "P4_2/mnm", "cell": {"a": 7.057, "c": 25.371}, "sites": [["Ba", "4f", 0.2462, 0.2462, 0], ["Ba", "8j", 0.2605, 0.2605, 0.1815], ["Zr", "8j", 0.2503, 0.2503, 0.4002], ["S", "4e", 0, 0, 0.1089], ["S", "4e", 0, 0, 0.4159], ["S", "4g", 0.2141, 0.7859, 0], ["S", "8h", 0, 0.5, 0.0955], ["S", "8j", 0.2218, 0.2218, 0.302]]}}, "values": {"volume_Å3_per_atom": 26.71, "density_g_per_cm3": 4.24, "formation_energy_eV_per_atom": -2.209, "band_gap_eV": 1.11, "least_direct_gap_eV": 1.2, "magnetic_order": "none"}, "measured": ["Measured at 153 K: a = 7.057 Å and c = 25.371 Å (Hung et al., Acta Crystallographica C, 1997; COD 2006288). The relaxed volume is 1.5% larger. In the measured cell, the relaxed fractional coordinates put every atom within 0.07 Å of its measured place."], "notes_on_the_results": {"notes": ["Relaxed Ba₃Zr₂S₇: space group P4_2/mnm, 48 atoms in the primitive cell, 26.71 Å³ per atom, 4.24 g/cm³", "Neighbours: Ba1 has 12 S at 3.23 to 3.89 Å [BaS₁₂ cuboctahedron]. Ba2 has 9 S (7 at 3.10 to 3.46 and 2 at 3.91 Å). Zr has 6 S at 2.51 to 2.57 Å [ZrS₆ octahedron]. S1 and S3 have 2 Zr at 2.52 to 2.57 Å (161 to 166° apart) and 4 Ba (2 at 3.19 to 3.23 and 2 at 3.75 to 3.89 Å). S2 and S4 have 2 Zr at 2.51 to 2.56 Å (160 to 175° apart) and 4 Ba at 3.30 to 3.49 Å. S5 has 1 Zr at 2.52 Å and 5 Ba (1 at 3.10, 2 at 3.25 and 2 at 3.91 Å).", "Formation energy: −2.209 eV per atom, from bcc Ba (space group Im-3m), ω-Zr (space group P6/mmm; r²SCAN+D4 puts this form 13 meV per atom lower than hcp Zr) and orthorhombic S₈ (space group Fddd).", "Magnetism: no moments survive from a start with parallel spins.", "Band gap (r²SCAN+D4): 1.11 eV, indirect, from M to Γ. The least direct gap is 1.20 eV, at Γ."]}, "run_times": {"this_calculation": ["The learned potential PET-MAD, first guess at the structure, which DFT may not use (48 atoms): 22 s on 4 vCPUs (AMD EPYC).", "r²SCAN+D4 single point, 2 runs (48 atoms): 17 s (32 k-points) and 30 s (16 k-points, spin-polarised) on 16 vCPUs.", "r²SCAN+D4 relaxation (48 atoms, 16 k-points, 5 steps): 23 s on 16 vCPUs (Intel Xeon).", "r²SCAN+D4 single point with band energies, 2 runs (48 atoms, 16 k-points): 20 s (bands at 12 k-points) and 60 s (bands at 26 k-points) on 16 vCPUs (Intel Xeon).", "Together these used 41 vCPU-minutes."]}}